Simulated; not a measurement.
{"formula": "CoAl2O4", "space_group": "P3m1", "property": "electric field gradients and quadrupole couplings", "method": {"name": "r²SCAN+U (U = 2.3 eV on Co)", "program": "dft", "known_error": "In our tests on 74 crystals, none a known magnet or with a U, 83 quadrupole couplings lay typically 10% from the measured ones, but small ones can be far off, and in four salts with nearly degenerate d orbitals Fe's Mössbauer splittings were mostly 1.6 to 3 times too large."}, "notes": ["The gradients are for atoms at rest. Vzz is the tensor's principal value of largest size. A coupling is the size of eQVzz/h, for the isotope's tabulated quadrupole moment Q (Stone, IAEA, INDC(NDS)-0833, 2021). A site's number counts its element's sites in the structure's order.", "The remaining notes are on the crystal's structure and ground state.", "In our tests on oxides, the gap in r²SCAN with a U missed measured ones by 0.5 eV on average, and was about as often too wide as too narrow.", "r²SCAN+U can choose the wrong magnetic order, or give one to a crystal that really has none."], "caution": "The crystal's structure or ground state is in some doubt; see the notes after the results.", "values": {"sites": {"Co1": {"Vzz_1e21_V_per_m2": 0.62, "asymmetry": 0.01, "isotope": "59Co", "quadrupole_coupling_size_MHz": 6.32, "highest_NQR_line_MHz": 1.35}, "Co2": {"Vzz_1e21_V_per_m2": -0.191, "asymmetry": 0.06, "isotope": "59Co", "quadrupole_coupling_size_MHz": 1.94, "highest_NQR_line_MHz": 0.415}, "Co3": {"Vzz_1e21_V_per_m2": 10.7, "asymmetry": 0.71, "isotope": "59Co", "quadrupole_coupling_size_MHz": 109, "highest_NQR_line_MHz": 22.1}, "Co4": {"Vzz_1e21_V_per_m2": -0.063, "asymmetry": 0.31, "isotope": "59Co", "quadrupole_coupling_size_MHz": 0.638, "highest_NQR_line_MHz": 0.135}, "Co5": {"Vzz_1e21_V_per_m2": 2.28, "asymmetry": 0.0, "isotope": "59Co", "quadrupole_coupling_size_MHz": 23.1, "highest_NQR_line_MHz": 4.95}, "Co6": {"Vzz_1e21_V_per_m2": -0.147, "asymmetry": 0.28, "isotope": "59Co", "quadrupole_coupling_size_MHz": 1.49, "highest_NQR_line_MHz": 0.317}, "Al1": {"Vzz_1e21_V_per_m2": -0.93, "asymmetry": 0.0, "Vzz_axis": "along c", "isotope": "27Al", "quadrupole_coupling_size_MHz": 3.29, "highest_NQR_line_MHz": 0.988}, "Al2": {"Vzz_1e21_V_per_m2": -1.04, "asymmetry": 0.0, "Vzz_axis": "along c", "isotope": "27Al", "quadrupole_coupling_size_MHz": 3.69, "highest_NQR_line_MHz": 1.11}, "Al3": {"Vzz_1e21_V_per_m2": -0.63, "asymmetry": 0.08, "Vzz_axis": "along c (towards a neighbouring O)", "isotope": "27Al", "quadrupole_coupling_size_MHz": 2.22, "highest_NQR_line_MHz": 0.665}, "Al4": {"Vzz_1e21_V_per_m2": -0.98, "asymmetry": 0.23, "isotope": "27Al", "quadrupole_coupling_size_MHz": 3.47, "highest_NQR_line_MHz": 1.03}, "Al5": {"Vzz_1e21_V_per_m2": -0.93, "asymmetry": 0.08, "Vzz_axis": "at 49° to its shortest bond (to O)", "isotope": "27Al", "quadrupole_coupling_size_MHz": 3.29, "highest_NQR_line_MHz": 0.987}, "Al6": {"Vzz_1e21_V_per_m2": 1.95, "asymmetry": 0.2, "Vzz_axis": "at 86° to its shortest bond (to O)", "isotope": "27Al", "quadrupole_coupling_size_MHz": 6.91, "highest_NQR_line_MHz": 2.05}, "O1": {"Vzz_1e21_V_per_m2": 1.27, "asymmetry": 0.03, "isotope": "17O", "quadrupole_coupling_size_MHz": 0.785, "highest_NQR_line_MHz": 0.235}, "O2": {"Vzz_1e21_V_per_m2": 1.09, "asymmetry": 0.03, "isotope": "17O", "quadrupole_coupling_size_MHz": 0.673, "highest_NQR_line_MHz": 0.202}, "O3": {"Vzz_1e21_V_per_m2": 0.97, "asymmetry": 0.0, "isotope": "17O", "quadrupole_coupling_size_MHz": 0.599, "highest_NQR_line_MHz": 0.18}, "O4": {"Vzz_1e21_V_per_m2": 0.81, "asymmetry": 0.02, "isotope": "17O", "quadrupole_coupling_size_MHz": 0.499, "highest_NQR_line_MHz": 0.15}, "O5": {"Vzz_1e21_V_per_m2": 0.95, "asymmetry": 0.0, "isotope": "17O", "quadrupole_coupling_size_MHz": 0.586, "highest_NQR_line_MHz": 0.176}, "O6": {"Vzz_1e21_V_per_m2": 3.55, "asymmetry": 0.0, "isotope": "17O", "quadrupole_coupling_size_MHz": 2.2, "highest_NQR_line_MHz": 0.659}, "O7": {"Vzz_1e21_V_per_m2": 1.65, "asymmetry": 0.6, "isotope": "17O", "quadrupole_coupling_size_MHz": 1.02, "highest_NQR_line_MHz": 0.288}, "O8": {"Vzz_1e21_V_per_m2": 1.21, "asymmetry": 0.06, "isotope": "17O", "quadrupole_coupling_size_MHz": 0.749, "highest_NQR_line_MHz": 0.225}, "O9": {"Vzz_1e21_V_per_m2": 1.11, "asymmetry": 0.42, "isotope": "17O", "quadrupole_coupling_size_MHz": 0.687, "highest_NQR_line_MHz": 0.199}, "O10": {"Vzz_1e21_V_per_m2": 1.64, "asymmetry": 0.13, "isotope": "17O", "quadrupole_coupling_size_MHz": 1.02, "highest_NQR_line_MHz": 0.304}, "O11": {"Vzz_1e21_V_per_m2": 0.76, "asymmetry": 0.15, "isotope": "17O", "quadrupole_coupling_size_MHz": 0.468, "highest_NQR_line_MHz": 0.14}, "O12": {"Vzz_1e21_V_per_m2": 2.96, "asymmetry": 0.8, "isotope": "17O", "quadrupole_coupling_size_MHz": 1.83, "highest_NQR_line_MHz": 0.501}}}, "structure": {"cell": {"a": 5.727, "c": 14.065}, "sites": [["Co", "1a", 0, 0, 0], ["Co", "1a", 0, 0, 0.2493], ["Co", "1a", 0, 0, 0.6234], ["Co", "1b", "1/3", "2/3", 0.3374], ["Co", "1b", "1/3", "2/3", 0.5817], ["Co", "1c", "2/3", "1/3", 0.9187], ["Al", "1b", "1/3", "2/3", 0.961], ["Al", "1c", "2/3", "1/3", 0.2927], ["Al", "1c", "2/3", "1/3", 0.6701], ["Al", "3d", 0.1684, 0.8316, 0.7937], ["Al", "3d", 0.5001, 0.4999, 0.1268], ["Al", "3d", 0.8353, 0.1647, 0.4577], ["O", "1a", 0, 0, 0.387], ["O", "1a", 0, 0, 0.8575], ["O", "1b", "1/3", "2/3", 0.1958], ["O", "1b", "1/3", "2/3", 0.7239], ["O", "1c", "2/3", "1/3", 0.0575], ["O", "1c", "2/3", "1/3", 0.5406], ["O", "3d", 0.154, 0.846, 0.5283], ["O", "3d", 0.1857, 0.8143, 0.0481], ["O", "3d", 0.4795, 0.5205, 0.8731], ["O", "3d", 0.522, 0.478, 0.381], ["O", "3d", 0.8135, 0.1865, 0.2042], ["O", "3d", 0.8352, 0.1648, 0.7192]], "relaxed_in": "r²SCAN+U (U = 2.3 eV on Co)", "starting_structure": "a calculated one from the Materials Project"}, "ground_state": {"method": "r²SCAN+U", "program": "dft", "energy_above_hull_meV_per_atom": 14, "magnetic_order": "ferrimagnetic"}, "notes_on_the_results": {"notes": ["By Löwdin's projections, Al2's p orbital along the axis of Vzz holds 0.43 electrons, and the two across it 0.43 each on average; Al4's p orbital along the axis of Vzz holds 0.43 electrons, and the two across it 0.43 each on average; Al6's p orbital along the axis of Vzz holds 0.42 electrons, and the two across it 0.44 each on average. These counts move charge from anions to cations, so they compare only between sites with like neighbours, and to about 0.03 electron. In our tests an imbalance of under 0.2 electron followed the gradient poorly.", "The gradients are those of the magnetic state, whose order, uneven filling of the orbitals or slight distortion can give a site a gradient or an asymmetry that the structure's symmetry forbids. Where it makes a site's atoms differ, the largest is given. Vzz runs from −0.98 to −0.93 at Al4, from −1.31 to +1.65 at O7 and from +2.70 to +2.96 at O12. An NQR line leaves out the hyperfine field of that order, which would split it.", "The remaining notes are on the crystal's structure and ground state.", "The crystal lies 14 meV per atom above another structure of this formula, one from the Materials Project in space group Fd-3m.", "The electrons with a U may settle in several states, and this is the lowest that a search found in this cell."]}, "run_times": {"this_property": ["r²SCAN+U single point with electric field gradients (42 atoms, 120 k-points, spin-polarised): 2.1 min on 16 vCPUs (Intel Xeon).", "r²SCAN+U single point (42 atoms, 120 k-points, spin-polarised): 2.3 min on 16 vCPUs (Intel Xeon).", "Together these used 71 vCPU-minutes."]}}